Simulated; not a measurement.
{"formula": "Au2O(SeO3)2", "space_group": "Pba2", "property": "Raman spectrum", "method": {"name": "harmonic modes at Γ, from force constants by displacements in r²SCAN+rVV10, and Born charges and Raman tensors by perturbation theory in r²SCAN, with Placzek's formula for a powder's areas at 532 nm and 300 K, off resonance", "program": "The DFT code, with our own scripts for the modes, their symmetries and their areas", "known_error": "In our tests on 40 insulators, half of 110 measured Raman lines were met within 1.4%, and nine in ten within 7%; the line of largest area was the one that is measured strongest in 8 of 10 crystals (whose spectra we took from memory), and no efficiency was set against a measured one."}, "notes": ["Strongest means of largest area. Widths aren't calculated, and a narrow line may stand taller.", "Only a few kinds of bond are examined in naming a mode's motion, so it may also stretch others.", "The values leave out spin–orbit coupling.", "The remaining notes are on the crystal's structure and ground state.", "In our tests on compounds of Rh, Ir, Pd, Pt or Au with oxygen or a halogen, the gap in r²SCAN+rVV10 was typically 30 to 50% narrower than HSE06's, which may itself be too wide."], "caution": "Some of these results are doubtful; see the notes after them.", "values": {"lines_allowed_by_symmetry": 63, "strongest_line_cm-1": 474, "strongest_line_percent_of_area": 26, "strongest_line_efficiency_1e-9_per_cm_per_sr": 850, "total_efficiency_1e-9_per_cm_per_sr": 3300, "lines": [{"frequency_cm-1": 46, "symmetry": "A2", "area_percent_of_strongest": null, "kinetic_energy_and_motion": "Au 61%, Se 23%, O 16%"}, {"frequency_cm-1": 46, "symmetry": "B1", "area_percent_of_strongest": null, "kinetic_energy_and_motion": "Se 44%, O 32%, Au 25%; shifts SeO₃ groups"}, {"frequency_cm-1": 63, "symmetry": "B2", "area_percent_of_strongest": "<1", "kinetic_energy_and_motion": "Au 70%, O 18%"}, {"frequency_cm-1": 64, "symmetry": "A2", "area_percent_of_strongest": "<1", "kinetic_energy_and_motion": "Se 39%, O 37%, Au 23%"}, {"frequency_cm-1": 78, "symmetry": "B2", "area_percent_of_strongest": "<1", "kinetic_energy_and_motion": "Au 58%, Se 28%"}, {"frequency_cm-1": 87, "symmetry": "B1", "area_percent_of_strongest": "<1", "kinetic_energy_and_motion": "Au 61%, Se 27%"}, {"frequency_cm-1": 97, "symmetry": "A1", "area_percent_of_strongest": "<1", "kinetic_energy_and_motion": "Au 71%"}, {"frequency_cm-1": 114, "symmetry": "A2", "area_percent_of_strongest": "<1", "kinetic_energy_and_motion": "Au 56%, O 27%, Se 16%"}, {"frequency_cm-1": 115, "symmetry": "A1", "area_percent_of_strongest": 9, "kinetic_energy_and_motion": "Se 49%, Au 34%, O 17%; shifts SeO₃ groups"}, {"frequency_cm-1": 134, "symmetry": "B1", "area_percent_of_strongest": "<1", "kinetic_energy_and_motion": "Au 78%, O 15%"}, {"frequency_cm-1": 134, "symmetry": "B2", "area_percent_of_strongest": "<1", "kinetic_energy_and_motion": "Se 47%, Au 37%, O 16%; shifts SeO₃ groups"}, {"frequency_cm-1": 145, "symmetry": "A2", "area_percent_of_strongest": "<1", "kinetic_energy_and_motion": "Au 77%, Se 16%"}, {"frequency_cm-1": 149, "symmetry": "A1", "area_percent_of_strongest": 26, "kinetic_energy_and_motion": "Se 49%, Au 39%"}, {"frequency_cm-1": 152, "symmetry": "A1", "area_percent_of_strongest": 11, "kinetic_energy_and_motion": "O 51%, Se 30%, Au 19%"}, {"frequency_cm-1": 162, "symmetry": "B1", "area_percent_of_strongest": "<1", "kinetic_energy_and_motion": "Se 51%, O 38%; shifts SeO₃ groups"}, {"frequency_cm-1": 164, "symmetry": "B2", "area_percent_of_strongest": 7, "kinetic_energy_and_motion": "O 50%, Se 37%"}, {"frequency_cm-1": 166, "symmetry": "A2", "area_percent_of_strongest": "<1", "kinetic_energy_and_motion": "Se 67%, O 23%; shifts SeO₃ groups"}, {"frequency_cm-1": 188, "symmetry": "A1", "area_percent_of_strongest": "<1", "kinetic_energy_and_motion": "O 56%, Se 24%, Au 21%"}, {"frequency_cm-1": 189, "symmetry": "B2", "area_percent_of_strongest": "<1", "kinetic_energy_and_motion": "O 47%, Se 39%; shifts SeO₃ groups"}, {"frequency_cm-1": 192, "symmetry": "B1", "area_percent_of_strongest": 3, "kinetic_energy_and_motion": "O 63%, Au 19%, Se 19%"}, {"frequency_cm-1": 195, "symmetry": "A2", "area_percent_of_strongest": 4, "kinetic_energy_and_motion": "O 59%, Se 28%"}, {"frequency_cm-1": 209, "symmetry": "B2", "area_percent_of_strongest": 2, "kinetic_energy_and_motion": "O 79%, Se 16%; turns SeO₃ groups"}, {"frequency_cm-1": 226, "symmetry": "B1", "area_percent_of_strongest": 2, "kinetic_energy_and_motion": "O 47%, Se 34%, Au 19%"}, {"frequency_cm-1": 231, "symmetry": "A2", "area_percent_of_strongest": "<1", "kinetic_energy_and_motion": "O 51%, Se 26%, Au 23%"}, {"frequency_cm-1": 251, "symmetry": "A1", "area_percent_of_strongest": 7, "kinetic_energy_and_motion": "O 58%, Se 25%, Au 17%"}, {"frequency_cm-1": 252, "symmetry": "B2", "area_percent_of_strongest": 2, "kinetic_energy_and_motion": "O 96%"}, {"frequency_cm-1": 262, "symmetry": "B1", "area_percent_of_strongest": "<1", "kinetic_energy_and_motion": "O 85%"}, {"frequency_cm-1": 263, "symmetry": "A1", "area_percent_of_strongest": 3, "kinetic_energy_and_motion": "O 67%, Se 20%"}, {"frequency_cm-1": 267, "symmetry": "B1", "area_percent_of_strongest": 2, "kinetic_energy_and_motion": "O 72%, Se 26%"}, {"frequency_cm-1": 277, "symmetry": "B2", "area_percent_of_strongest": "<1", "kinetic_energy_and_motion": "O 48%, Se 39%"}, {"frequency_cm-1": 286, "symmetry": "A2", "area_percent_of_strongest": "<1", "kinetic_energy_and_motion": "O 72%, Se 15%"}, {"frequency_cm-1": 333, "symmetry": "B1", "area_percent_of_strongest": "<1", "kinetic_energy_and_motion": "O 91%"}, {"frequency_cm-1": 336, "symmetry": "A1", "area_percent_of_strongest": 23, "kinetic_energy_and_motion": "O 82%"}, {"frequency_cm-1": 336, "symmetry": "B2", "area_percent_of_strongest": 3, "kinetic_energy_and_motion": "O 91%"}, {"frequency_cm-1": 362, "symmetry": "A2", "area_percent_of_strongest": 4, "kinetic_energy_and_motion": "O 81%; bends SeO₃ groups"}, {"frequency_cm-1": 465, "symmetry": "A2", "area_percent_of_strongest": 2, "kinetic_energy_and_motion": "O 95%"}, {"frequency_cm-1": 473, "symmetry": "B2", "area_percent_of_strongest": 14, "kinetic_energy_and_motion": "O 93%; stretches Au–O"}, {"frequency_cm-1": 474, "symmetry": "A1", "area_percent_of_strongest": 100, "kinetic_energy_and_motion": "O 98%"}, {"frequency_cm-1": 480, "symmetry": "B1", "area_percent_of_strongest": "<1", "kinetic_energy_and_motion": "O 92%"}, {"frequency_cm-1": 501, "symmetry": "B1", "area_percent_of_strongest": "<1", "kinetic_energy_and_motion": "O 94%"}, {"frequency_cm-1": 505, "symmetry": "A2", "area_percent_of_strongest": 10, "kinetic_energy_and_motion": "O 95%"}, {"frequency_cm-1": 529, "symmetry": "A1", "area_percent_of_strongest": 4, "kinetic_energy_and_motion": "O 84%; stretches Au–O"}, {"frequency_cm-1": 532, "symmetry": "B2", "area_percent_of_strongest": "<1", "kinetic_energy_and_motion": "O 83%; stretches Au–O"}, {"frequency_cm-1": 537, "symmetry": "A1", "area_percent_of_strongest": 9, "kinetic_energy_and_motion": "O 89%; stretches Au–O"}, {"frequency_cm-1": 558, "symmetry": "A2", "area_percent_of_strongest": 2, "kinetic_energy_and_motion": "O 87%; stretches Au–O"}, {"frequency_cm-1": 561, "symmetry": "B2", "area_percent_of_strongest": "<1", "kinetic_energy_and_motion": "O 86%; bends SeO₃ groups"}, {"frequency_cm-1": 572, "symmetry": "B1", "area_percent_of_strongest": "<1", "kinetic_energy_and_motion": "O 80%, Se 16%; bends SeO₃ groups"}, {"frequency_cm-1": 581, "symmetry": "A1", "area_percent_of_strongest": 66, "kinetic_energy_and_motion": "O 86%; stretches Au–O"}, {"frequency_cm-1": 584, "symmetry": "A2", "area_percent_of_strongest": "<1", "kinetic_energy_and_motion": "O 82%; bends SeO₃ groups"}, {"frequency_cm-1": 598, "symmetry": "B2", "area_percent_of_strongest": 8, "kinetic_energy_and_motion": "O 93%; stretches Au–O"}, {"frequency_cm-1": 601, "symmetry": "B1", "area_percent_of_strongest": 13, "kinetic_energy_and_motion": "O 92%; stretches Au–O"}, {"frequency_cm-1": 658, "symmetry": "B2", "area_percent_of_strongest": "<1", "kinetic_energy_and_motion": "O 89%; stretches Se–O antisymmetrically"}, {"frequency_cm-1": 660, "symmetry": "A1", "area_percent_of_strongest": 5, "kinetic_energy_and_motion": "O 88%; stretches Se–O antisymmetrically"}, {"frequency_cm-1": 680, "symmetry": "B1", "area_percent_of_strongest": 1, "kinetic_energy_and_motion": "O 88%; stretches Se–O antisymmetrically"}, {"frequency_cm-1": 702, "symmetry": "A1", "area_percent_of_strongest": 5, "kinetic_energy_and_motion": "O 88%; stretches Se–O antisymmetrically"}, {"frequency_cm-1": 704, "symmetry": "A2", "area_percent_of_strongest": 5, "kinetic_energy_and_motion": "O 88%; stretches Se–O antisymmetrically"}, {"frequency_cm-1": 716, "symmetry": "B2", "area_percent_of_strongest": 3, "kinetic_energy_and_motion": "O 87%; stretches Se–O antisymmetrically"}, {"frequency_cm-1": 735, "symmetry": "B1", "area_percent_of_strongest": 3, "kinetic_energy_and_motion": "O 90%; stretches Se–O antisymmetrically"}, {"frequency_cm-1": 772, "symmetry": "A2", "area_percent_of_strongest": 18, "kinetic_energy_and_motion": "O 88%; stretches Se–O antisymmetrically"}, {"frequency_cm-1": 797, "symmetry": "A2", "area_percent_of_strongest": "<1", "kinetic_energy_and_motion": "O 92%; stretches Se–O symmetrically"}, {"frequency_cm-1": 801, "symmetry": "B2", "area_percent_of_strongest": "<1", "kinetic_energy_and_motion": "O 93%; stretches Se–O symmetrically"}, {"frequency_cm-1": 802, "symmetry": "B1", "area_percent_of_strongest": "<1", "kinetic_energy_and_motion": "O 92%; stretches Se–O symmetrically"}, {"frequency_cm-1": 804, "symmetry": "A1", "area_percent_of_strongest": 5, "kinetic_energy_and_motion": "O 93%; stretches Se–O symmetrically"}], "optical_modes_by_where_symmetry_allows_them": {"Raman": "16A2", "Raman and infrared": "15A1 + 16B1 + 16B2"}, "mean_electronic_permittivity": 5.09}, "structure": {"cell": {"a": 6.911, "b": 11.419, "c": 3.977}, "sites": [["Au", "4c", 0.1927, 0.0645, 0], ["Se", "4c", 0.1059, 0.3271, 0.2644], ["O", "2a", 0, 0, 0.6879], ["O", "4c", 0.0324, 0.2107, 0.0148], ["O", "4c", 0.1223, 0.6247, 0.3614], ["O", "4c", 0.1587, 0.4173, 0.9298]], "relaxed_in": "r²SCAN+rVV10", "starting_structure": "a calculated one from the Materials Project"}, "ground_state": {"method": "r²SCAN+rVV10", "program": "dft", "energy_above_hull_meV_per_atom": 5, "magnetic_order": "none"}, "notes_on_the_results": {"notes": ["Its lines under 50 cm⁻¹ aren't counted among the strongest, in the shares or in the efficiencies. They lie close to the laser's own line, and their areas go nearly as the inverse square of an unsure frequency. As calculated, and in percent of the strongest line above 50 cm⁻¹, those areas are under 1 at 46 and 2 at 46 cm⁻¹.", "The line at 581 cm⁻¹ is 66% as strong as the strongest, so the calculation's error could make them change places.", "In the vibration at 474 cm⁻¹, with the largest move of an atom taken as 0.1 Å, the first-order changes of length include 0.00 to +0.03 Å for Se–O (1.71 to 1.73 Å long, and changing most at 1.71) and +0.01 to +0.07 Å for Au–O (1.96 to 2.04 Å long, and changing most at 2.04).", "For the three strongest lines above 50 cm⁻¹, the sites with at least 15% of the kinetic energy are: O3 (72%) in the A1 line at 474 cm⁻¹; O1 (40%), O3 (18%) and O2 (16%) in the A1 line at 581 cm⁻¹; Se (49%) and Au (39%) in the A1 line at 149 cm⁻¹. An element's sites are numbered in the structure's order.", "With a least direct gap of only 1.70 eV in r²SCAN+rVV10, the Raman strengths are rough, and in our test a gap of 1.2 eV gave ZnO the wrong strongest line. They grow fast as a gap narrows, so any error in the gap shows in them, and a laser of 2.33 eV that is near the real gap, or above it, gives other strengths, by resonance.", "Polar modes are given at their transverse frequencies, with only the Raman area that is scattered within about 15 cm⁻¹ of those. Their longitudinal and oblique waves scatter at other frequencies, up to 811 cm⁻¹, and are left out of the lines, the total and the shares.", "A separate calculation of its harmonic spectrum, by frozen waves, found no imaginary mode at its own wavevectors."]}, "run_times": {"this_property": ["r²SCAN+rVV10 finite-difference Γ-point phonons with their ground state (22 atoms, 48 k-points): 4.8 min on 16 vCPUs (AMD EPYC).", "r²SCAN DFPT permittivity and Born charges with their ground state (22 atoms, 48 k-points, further k-points of its own for the field's response): 75 s on 16 vCPUs (AMD EPYC).", "r²SCAN DFPT Raman tensors and χ⁽²⁾ with their ground state (22 atoms, 48 k-points, further k-points of its own for the field's response): 3.7 min on 16 vCPUs (AMD EPYC).", "Together these used 2.6 vCPU-hours."]}}